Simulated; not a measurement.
{"formula": "Cu8Ge", "space_group": "I4/mmm", "property": "plasma frequency and Fermi velocity", "method": {"name": "r²SCAN", "program": "The DFT code and BoltzTraP2 26.3.1", "known_error": "In our tests on 28 metals, its plasma frequencies missed the measured ones by 13% in the median and were mostly too high, most of all in the magnets Fe and FeSn, at 1.7 and 2.6 times the measured."}, "notes": ["BoltzTraP2 interpolated the bands from 3272 irreducible k-points. The sums over the Fermi surface are at 300 K, without spin–orbit coupling. The plasma frequency is Drude's, unscreened. All electrons are taken to have one mean free path λ, which isn't calculated. Correlations that make electrons heavier are left out."], "structure": {"cell": {"a": 7.614, "c": 3.675}, "sites": [["Cu", "8h", 0.3318, 0.3318, 0], ["Cu", "8i", 0.3355, 0, 0], ["Ge", "2a", 0, 0, 0]], "relaxed_in": "r²SCAN", "starting_structure": "a calculated one from the Alexandria database"}, "values": {"plasma_frequency_eV": 7.14, "rms_fermi_velocity_1e5_m_per_s": 9.08, "resistivity_times_mean_free_path_1e-16_ohm_m2": 9.0, "lowest_plasma_frequency_eV": 6.93, "highest_plasma_frequency_eV": 7.54, "resistivity_times_mean_free_path_along_best_axis_1e-16_ohm_m2": 7.91, "resistivity_times_mean_free_path_along_worst_axis_1e-16_ohm_m2": 9.67}, "ground_state": {"method": "r²SCAN", "program": "dft", "energy_above_hull_meV_per_atom": 10, "magnetic_order": "none"}, "notes_on_the_results": {"notes": ["The plasma frequency is 6.93 eV in the ab plane and 7.54 along c, with a root mean square of 7.14.", "The resistivity times λ is 9.67 × 10⁻¹⁶ Ω m² in the ab plane and 7.91 along c, with a harmonic mean of 9.00."]}, "run_times": {"this_property": ["r²SCAN single point with band energies (9 atoms, 375 k-points, bands at 78 k-points): 17 s on 4 vCPUs (Intel Xeon).", "r²SCAN single point with band energies, 12 runs (9 atoms, 375 k-points): from 8 s (bands at 320 k-points) to 19 s (bands at 818 k-points) on 16 vCPUs (AMD EPYC), summing to 2.4 min.", "BoltzTraP2, band interpolation and Boltzmann transport, 4 runs (9 atoms, 5 bands): from 12 s (210 irreducible k-points) to 21 s (1,170 irreducible k-points) on 4 vCPUs (AMD EPYC), summing to 60 s.", "BoltzTraP2, band interpolation and Boltzmann transport (9 atoms, 5 bands, 3,272 irreducible k-points): 69 s on 32 vCPUs (AMD EPYC).", "Together these used 81 vCPU-minutes."]}}